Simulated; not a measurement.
{"formula": "K5Li2NdF10", "space_group": "Pnma", "property": "relaxed structure and formation energy", "method": {"name": "r²SCAN", "program": "our DFT code", "known_error": "On compounds of trivalent lanthanides with 4f in the core in our tests, it missed measured volumes by 1.5% and five formation enthalpies by 0.1 eV per atom on average. Its competing phases and elements may have used any of our builds. Put on one zero, their energies agreed within 0.13 meV per atom in nine of ten, but about one magnetic run in fifty ended in another state."}, "notes": ["The hull is built from a list of measured and predicted phases of these elements, in the same method. Most of those were relaxed by a learned potential and then loosely by DFT, which in a few left the potential's cell as it was.", "A label such as K1 counts that element's sites, in the structure's order.", "The formation energy is relative to bcc K, bcc Li, double hcp Nd and F₂ molecules.", "Our list of phases has no other structure of this formula, so none was compared.", "Nd is calculated as trivalent, with its 4f electrons held in the core, so their moment and levels are left out. Its PAW file is pslibrary's, regenerated with an added f projector that was set by agreement with VASP.", "Holding 4f in the core leaves false steps in formation energy from one lanthanide to the next. The energy above the hull mostly cancels these steps. A frozen 4f shell overstates the lanthanides' contraction. In our r²SCAN tests against measured cells, insulators' volumes were typically 2% too large with Pr or Nd and 1 to 2% too small with Dy to Tm, against 0.5% too large with Y, La or Lu.", "The gap in r²SCAN is usually too narrow, but the 4f levels that are left out, above all Pr's and Tb's, can really lie inside a wide gap, and make the real one narrower still."], "values": {"formation_energy_eV_per_atom": -3.345, "energy_above_hull_meV_per_atom": 0, "band_gap_eV": 7.51, "gap_is_direct": true, "least_direct_gap_eV": 7.51, "density_g_per_cm3": 3.31, "volume_Å3_per_atom": 15.14, "magnetic_order_without_4f_moments": "none", "dimensions_of_bonding": 3, "is_polar": false, "nearest_neighbours_Å": {"Li–F": 1.79, "Nd–F": 2.34, "K–F": 2.56}, "neighbours": {"K1": "8 F (6 at 2.56 to 2.72 and 2 at 3.29 to 3.36 Å) and 1 Li at 3.07 Å", "K2": "9 F at 2.71 to 2.97 Å and 1 Li at 2.93 Å", "K3": "9 F at 2.64 to 3.31 Å and 2 Li at 2.95 and 3.25 Å", "Li1 and Li2": "4 F at 1.79 to 1.85 Å [LiF₄ tetrahedron, angles 98 to 122°]", "Nd": "8 F at 2.34 to 2.43 Å [NdF₈ triangular dodecahedron]", "F1 and F2": "1 Li at 1.79 to 1.80 Å and 5 K at 2.58 to 2.76 Å", "F3 and F5": "1 Nd at 2.34 to 2.37 Å and 5 K (4 at 2.69 to 2.85 and 1 at 3.29 to 3.36 Å)", "F4, F6 and F7": "1 Li at 1.83 to 1.85 Å, 1 Nd at 2.36 to 2.43 Å and 4 K at 2.71 to 3.04 Å", "F8": "1 Li at 1.81 Å, 1 Nd at 2.42 Å and 4 K (3 at 2.56 to 2.84 and 1 at 3.31 Å)"}, "shortest_distances_of_other_pairs_Å": {"Li–Nd": 3.19, "K–K": 3.47, "K–Nd": 3.73}, "lowest_mixture_of_other_formulas": [{"formula": "KF", "space_group": "Fm-3m", "share_of_atoms": 0.444, "formation_energy_eV_per_atom": -2.929, "structure_is_from": "the Materials Project"}, {"formula": "KNdF4", "space_group": "Pnma", "share_of_atoms": 0.333, "formation_energy_eV_per_atom": -4.0, "structure_is_from": "the Materials Project"}, {"formula": "LiF", "space_group": "Fm-3m", "share_of_atoms": 0.222, "formation_energy_eV_per_atom": -3.171, "structure_is_from": "the Materials Project"}], "energy_above_that_mixture_meV_per_atom": -5}, "measured": ["Measured at an unlisted temperature: a = 20.650 Å, b = 7.779 Å and c = 6.902 Å (Hong and McCollum, Materials Research Bulletin 14, 137, 1979; COD 1524558). The relaxed volume is 1.7% smaller. In the measured cell, the relaxed fractional coordinates put every atom within 0.21 Å of its measured place. One F atom's nearest neighbours in the measured crystal include Li at 2.10 Å, and in the relaxed one those two lie 1.83 Å apart.", "Measured: density 3.26 g/cm³ (orthorhombic, from lattice constants).", "Measured: volume 15.40 Å³/atom (diffraction)."], "structure": {"cell": {"a": 20.467, "b": 7.755, "c": 6.868}, "sites": [["K", "4c", 0.139, 0.25, 0.0611], ["K", "8d", 0.0433, 0.5214, 0.7472], ["K", "8d", 0.217, 0.0263, 0.5733], ["Li", "4c", 0.0777, 0.25, 0.4697], ["Li", "4c", 0.326, 0.25, 0.34], ["Nd", "4c", 0.3927, 0.25, 0.7602], ["F", "4c", 0.1263, 0.25, 0.687], ["F", "4c", 0.2397, 0.25, 0.2911], ["F", "4c", 0.2795, 0.25, 0.8082], ["F", "4c", 0.3686, 0.25, 0.106], ["F", "4c", 0.4819, 0.25, 0.5406], ["F", "4c", 0.4914, 0.25, 0.9538], ["F", "8d", 0.09, 0.0418, 0.3435], ["F", "8d", 0.148, 0.5744, 0.9945]], "relaxed_in": "r²SCAN", "before_relaxation": {"source": "a measured one from the Crystallography Open Database", "space_group": "Pnma", "cell": {"a": 20.65, "b": 7.779, "c": 6.902}, "sites": [["K", "4c", 0.1378, 0.25, 0.062], ["K", "8d", 0.0428, 0.519, 0.751], ["K", "8d", 0.2177, 0.025, 0.576], ["Li", "4c", 0.078, 0.25, 0.462], ["Li", "4c", 0.323, 0.25, 0.369], ["Nd", "4c", 0.393, 0.25, 0.765], ["F", "4c", 0.124, 0.25, 0.686], ["F", "4c", 0.24, 0.25, 0.299], ["F", "4c", 0.277, 0.25, 0.819], ["F", "4c", 0.369, 0.25, 0.098], ["F", "4c", 0.479, 0.25, 0.552], ["F", "4c", 0.493, 0.25, 0.954], ["F", "8d", 0.092, 0.039, 0.362], ["F", "8d", 0.144, 0.57, 0.991]]}}, "notes_on_the_results": {"notes": ["DFT reaches this structure both by itself and after a learned potential has taken the relaxation's first steps. No distortion of lower symmetry was looked for, except any that an order of spins or orbitals brings, so the crystal may be unstable against one.", "Through its 4 F, Li1 shares corners with 3 Nd. Through its 4 F, Li2 shares an edge with 1 Nd, and a corner with 1 Nd. Through its 8 F, Nd shares an edge with 1 Li, and corners with 4 Li. That count leaves out K.", "The relaxed crystal is itself among the listed phases, one from the Materials Project, and the Materials Project or the COD lists a sample in its space group.", "No moments survive from a start with parallel spins.", "The band gap is direct, at Γ."]}, "run_times": {"relaxation_and_ground_state": ["The learned potential PET-OMat, first guess at the structure, which DFT may not use (72 atoms): 13 s on 4 vCPUs (AMD EPYC).", "Our DFT code, r²SCAN single point, 3 runs (72 atoms): from 35 s to 47 s (both of those: 12 k-points, spin-polarised) on 16 vCPUs (Intel Xeon), summing to 2.0 min.", "Our DFT code, r²SCAN relaxation, 2 runs (72 atoms, 5 steps): 29 s (9 k-points) and 65 s (12 k-points) on 16 vCPUs (Intel Xeon).", "Our DFT code, r²SCAN single point with band energies, 2 runs (72 atoms, 12 k-points): 33 s (bands at 11 k-points) and 50 s (bands at 33 k-points) on 16 vCPUs (Intel Xeon).", "Together these used 80 vCPU-minutes."]}}